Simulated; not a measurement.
{"material": "amorphous Zn₇₃Ga₁₃Mg₈W₆ oxide", "family": "amorphous oxide semiconductors", "design": {"base": "Zn", "second": "Ga", "second_percent": 13, "third": "W", "third_percent": 6, "fourth": "Mg", "fourth_percent": 8}, "nominal_atomic_percent": {"Ga": 5.95, "Mg": 3.66, "O": 54.23, "W": 2.75, "Zn": 33.41}, "method": "The learned potential PET-MAD-S 1.6 cooled 6 melts of about 101 atoms (starting temperature 2300 to 2600 K) at 51 to 57 K/ps, with its pressure corrected to DFT's, to 45% of their starting temperature, and then to 300 K in a few ps. r²SCAN+rVV10 then relaxed each glass's atoms and volume at 0 K. Springs kept the hot anions from pairing. So fast a quench leaves more disorder than a real glass has, and the composition may really crystallise or unmix. VASP then calculated the cells in r²SCAN+rVV10 at one k-point, without spin. A cell counts as relaxed if no force is over 0.15 eV/Å. A learned potential proposes how the ions follow a strain or a field, and directions in which it slides are pinned. That can leave one cell's modulus a fifth too high. The moduli are Voigt's averages, an upper bound. Neighbours are counted within 1.32 times the cation's usual distance to its three nearest anions, and their means are over the cations. The mean bond length averages each kind of bond's median. The formation energy is from the elements' crystals and molecules, whose runs had their own cutoff and k-meshes, with no correction. The electrons' responses are plain r²SCAN's. ε∞ is from our DFT code, by perturbation theory on a 3×3×3 mesh, with the cells as VASP had relaxed them. The ions' part of κ is VASP's, with Born charges from a finite field at one k-point. The spectrum is VASP's, of independent electrons on a 3×3×3 mesh, with the empty bands raised by HSE06's shift. Tauc's line is fitted where α is 30,000 to 200,000 per cm, and no gap is given where it ends well below the cells' lowest transitions. The index is at 633 nm, from our DFT code's ε∞, with that spectrum's dispersion.", "check_against_measurements": {"summary": "Against measurements on dense films and bulk glasses of oxides and oxynitrides, this method's mean error, and its root-mean-square error in a change, were: density 1% low and 5% (45 cases); Young's modulus 18% low and 21% (29 cases); index 1% high and 3% (34 cases); dielectric constant κ 3% low and 37% (76 cases); Tauc gap 13% low and 23% (31 cases, and 1 with no value). Over amorphous materials of all sorts, they were 1% high and 2% for 50 bond lengths, and 1% high and 13% for 53 coordination numbers. No formation energy or thermal conductivity was compared. Those cases had ε∞ from VASP's finite field at one k-point, so the index and κ with our DFT code's ε∞ haven't been compared with measurements.", "properties": {"density": {"bar": "met", "least_change_taken_as_resolved": "12%"}, "Young's modulus": {"bar": "missed, with an error in a change of 21% (23% among films), against a bar of 11% and 64% for predicting no change", "least_change_taken_as_resolved": "26%"}, "refractive index": {"bar": "missed, with an error in a change of 4.1% among films, against a bar of 3.5% and 19% for predicting no change", "least_change_taken_as_resolved": "7%"}, "dielectric constant κ": {"bar": "missed, with an error in a change of 37% (45% among films), against a bar of 15% and 90% for predicting no change", "least_change_taken_as_resolved": "57%"}, "mean bond length": {"bar": "missed, with an error in a change of 2.7% among films, against a bar of 2% and 22% for predicting no change", "least_change_taken_as_resolved": "4%"}, "mean coordination number": {"bar": "missed, with an error in a change of 13% (15% among films), against a bar of 10% and 69% for predicting no change", "least_change_taken_as_resolved": "17%"}}}, "density_g_per_cm3": {"mean": 5.455, "standard_error": 0.061, "cells": 6}, "youngs_modulus_gpa": {"mean": 89.342, "standard_error": 1.899, "cells": 6}, "refractive_index": {"mean": 2.034, "standard_error": 0.013, "cells": 4}, "static_dielectric_constant": {"mean": 12.954, "standard_error": 0.769, "cells": 4}, "mean_coordination": {"mean": 4.289, "standard_error": 0.033, "cells": 6}, "mean_bond_length_angstrom": {"mean": 1.96, "standard_error": 0.003, "cells": 6}, "formation_energy_ev_per_atom": {"mean": -1.791, "standard_error": 0.007, "cells": 6}, "reuss_lower_bound_on_youngs_modulus_gpa": 82.958, "neighbours": {"Ga": {"O": {"number": 4.139, "median_distance_angstrom": 1.861}}, "Mg": {"O": {"number": 4.864, "median_distance_angstrom": 2.01}}, "O": {"Ga": {"number": 0.453, "median_distance_angstrom": 1.861}, "Mg": {"number": 0.325, "median_distance_angstrom": 2.01}, "W": {"number": 0.274, "median_distance_angstrom": 1.874}, "Zn": {"number": 2.559, "median_distance_angstrom": 1.98}}, "W": {"O": {"number": 5.294, "median_distance_angstrom": 1.874}}, "Zn": {"O": {"number": 4.168, "median_distance_angstrom": 1.98}}}, "notes_on_the_results": {"remarks": ["HSE06's highest filled and lowest empty levels at Γ, which may be a defect's, lie 3.00, 3.03, 2.99, 2.94 eV apart in the cells. It puts the six levels on each side of the gap 1.20 eV further apart, on average, than r²SCAN does.", "No Tauc gap is given, since the fitted line ends below the cells' lowest transitions.", "The cells' own indices are 2.059, 2.051, 2.002, 2.024, and those cells' mean density is 5.451 g/cm³."]}, "run_times": ["r²SCAN response to a field in our DFT code, 4 runs (97 to 103 atoms): 30 to 34 s each on one H100."]}